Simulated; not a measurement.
{"formula": "VNiRhIr", "space_group": "Pmmm", "property": "relaxed structure and formation energy", "method": {"name": "r²SCAN", "program": "dft", "known_error": "On magnetic metals in our tests, it missed measured formation enthalpies by 0.08 eV per atom and volumes by 2% on average. Its competing phases and elements may have used any of our builds. Put on one zero, their energies agreed within 0.13 meV per atom in nine of ten, but about one magnetic run in fifty ended in another state."}, "notes": ["A learned potential took the relaxation's first steps, and DFT finished it. No distortion of lower symmetry was looked for, except any that an order of spins or orbitals brings, so the crystal may be unstable against one.", "The values with spin–orbit coupling rest on a further run, with no atom moved and the spins started along c. All the others leave it out.", "The hull is built from a list of measured and predicted phases of these elements, in the same method. Most of those were relaxed by a learned potential and then loosely by DFT, which in a few left the potential's cell as it was.", "In our tests the cohesive energies of 22 transition metals missed by 0.4 eV per atom on average, and a compound carries its elements' errors in proportion.", "The states at the Fermi level are averaged over about 0.1 eV.", "The formation energy is relative to bcc V, ferromagnetic fcc Ni, fcc Rh and fcc Ir.", "Our list of phases has no other structure of this formula, so none was compared."], "caution": "Some of these results are doubtful; see the notes after them.", "values": {"formation_energy_eV_per_atom": -0.382, "energy_above_hull_meV_per_atom": 19, "cohesive_energy_eV_per_atom": 5.85, "band_gap_eV": 0.0, "states_at_fermi_level_per_eV_per_atom": 0.61, "unenhanced_sommerfeld_coefficient_mJ_per_K2_per_mol_of_atoms": 1.45, "density_g_per_cm3": 13.1, "volume_Å3_per_atom": 12.83, "magnetic_order": "ferrimagnetic", "kind_of_order_is_decided_in_this_method": true, "net_moment_μB_per_formula_unit": 0.63, "formation_energy_with_spin_orbit_eV_per_atom": -0.383, "band_gap_with_spin_orbit_eV": 0.0, "states_at_fermi_level_with_spin_orbit_per_eV_per_atom": 0.64, "dimensions_of_bonding": 3, "is_polar": false, "nearest_neighbours_Å": {"Ni–Rh": 2.6, "V–Ir": 2.6}, "neighbours": {"V": "4 Ir at 2.60 Å, 4 Rh at 2.61 Å and 4 Ni at 2.69 Å [cuboctahedron]", "Ni": "4 Rh at 2.60 Å, 4 Ir at 2.61 Å and 4 V at 2.69 Å [cuboctahedron]", "Rh": "4 Ni at 2.60 Å, 4 V at 2.61 Å and 4 Ir at 2.69 Å [cuboctahedron]", "Ir": "4 V at 2.60 Å, 4 Ni at 2.61 Å and 4 Rh at 2.69 Å [cuboctahedron]"}, "shortest_distances_of_other_pairs_Å": {"V–V": 3.56, "Ni–Ni": 3.56, "Rh–Rh": 3.56, "Ir–Ir": 3.56}, "lowest_mixture_of_other_formulas": [{"formula": "VIr3", "space_group": "P6_3/mmc", "share_of_atoms": 0.333, "formation_energy_eV_per_atom": -0.554, "structure_is_from": "the Materials Project"}, {"formula": "VNi3", "space_group": "I4/mmm", "share_of_atoms": 0.333, "formation_energy_eV_per_atom": -0.223, "structure_is_from": "the Materials Project"}, {"formula": "VRh3", "space_group": "P6_3/mmc", "share_of_atoms": 0.333, "formation_energy_eV_per_atom": -0.424, "structure_is_from": "the Materials Project"}], "energy_above_that_mixture_meV_per_atom": 19}, "structure": {"cell": {"a": 3.557, "b": 3.787, "c": 3.808}, "sites": [["V", "1a", 0, 0, 0], ["Ni", "1g", 0, 0.5, 0.5], ["Rh", "1d", 0.5, 0, 0.5], ["Ir", "1f", 0.5, 0.5, 0]], "relaxed_in": "r²SCAN", "before_relaxation": {"source": "a calculated one from the Alexandria database", "space_group": "Pmmm", "cell": {"a": 3.596, "b": 3.818, "c": 3.835}, "sites": [["V", "1a", 0, 0, 0], ["Ni", "1g", 0, 0.5, 0.5], ["Rh", "1d", 0.5, 0, 0.5], ["Ir", "1f", 0.5, 0.5, 0]]}}, "notes_on_the_results": {"notes": ["The VIr₃ in the mixture lies 19 meV per atom below a measured form, which is in space group Pm-3m (COD 1538096).", "The VRh₃ in the mixture lies 9 meV per atom below a measured form, which is in space group Pm-3m (COD 1523066).", "DFT often gives a metal weak moments that the real one lacks, so this one's may not be real."]}, "run_times": {"relaxation_and_ground_state": ["The learned potential PET-OMat, first guess at the structure, which DFT may not use (4 atoms): 10 s on 4 vCPUs (AMD EPYC).", "r²SCAN single point (4 atoms, 180 k-points, spin-polarised): 24 s on 4 vCPUs (AMD EPYC).", "r²SCAN relaxation, 2 runs (4 atoms, spin-polarised): 9 s (686 k-points, 4 steps) and 30 s (4,056 k-points, 5 steps) on 16 vCPUs (AMD EPYC).", "r²SCAN single point, 24 runs (light settings): from 7 s (4 atoms, 864 k-points) to 37 s (8 atoms, 448 k-points, spin-polarised) on 4 vCPUs (AMD EPYC), summing to 7.9 min.", "r²SCAN single point, 4 runs (8 atoms, spin-polarised, light settings): from 12 s to 17 s (both of those: 432 k-points) on 16 vCPUs (AMD EPYC), summing to 57 s.", "r²SCAN single point with band energies (4 atoms, 4,056 k-points, bands at 615 k-points, spin-polarised): 20 s on 16 vCPUs (AMD EPYC).", "r²SCAN single point with density of states (4 atoms, 2,662 k-points, spin-polarised): 14 s on 16 vCPUs (AMD EPYC).", "r²SCAN+SOC single point with density of states (4 atoms, 2,662 k-points): 39 s on 16 vCPUs (AMD EPYC).", "Together these used 79 vCPU-minutes."]}}